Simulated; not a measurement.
{"formula": "SrLaCoRuO6", "space_group": "Pc", "property": "orbital make-up of the electronic states", "method": {"name": "r²SCAN+U (U = 2.3 eV on Co), with Löwdin's projections of the states", "program": "our DFT code", "known_error": "In our tests on eleven compounds of Cr to Ni, VASP's U, which acts on other orbitals than our DFT code's, gave the d states 1 to 9 points more of the valence edge, in one made the lowest empty state another band's, and moved the d states' centre up by up to 0.4 eV and the anion's p down by up to 0.6 in the five where those were compared, while another choice of orbitals often changes a share by 10 to 60% of itself."}, "notes": ["Our DFT code projects the states on free atoms' orbitals, made orthogonal by Löwdin's method, and our own script averages over energy, so counts and shares are approximate.", "A shell's centre is the mean energy of the middle 80% of its filled states, over all its element's atoms, and its marks are the means around their 10% and 90% points. Its count includes its share of the bonds, so a formally empty shell has one too.", "What a shell has below the lowest energy that is counted, as in the 2s bands of N, O and F, is left out, so its count can be short.", "Energies are from the valence-band top, and states are counted down to −12 eV. A shell may have gaps between its marks, so its centre is a mean and needn't be a level. Weight in a distant band can pull a mark far out, and the centre too.", "The U lowers the filled states of the shell that it acts on and raises the empty ones, so these figures depend on its size.", "The shares of the highest filled and the lowest empty state are means over any states that are degenerate with them. Those within 0.3 eV can differ, since a flatter band nearby can outweigh that state.", "The rest of the states lies in shells that aren't named, such as most elements' outer s, or in no orbital, as between the atoms. Most metals' empty p shells aren't projected on, so their neighbours' counts and shares take in part of that weight.", "The empty d shell of Sr is projected on for the shares, and not for the counts.", "The d shells of Sr and La are wide enough to take in part of the neighbours' states, so their weight in the filled states can be too high.", "The f shell of La is empty in the free atom, so its count is mixed in from other states, and its weight in the filled states depends much on the projection.", "The remaining notes are on the crystal's structure and ground state.", "r²SCAN+U can choose the wrong magnetic order, or give one to a crystal that really has none."], "caution": "The crystal's structure or ground state is in some doubt; see the notes after the results.", "values": {"filled_shells": {"La 5d": {"electrons_per_atom": 1.2, "centre_eV": -3.4, "lower_mark_eV": -5.7, "upper_mark_eV": -1.2}, "La 4f": {"electrons_per_atom": 0.2, "centre_eV": -2.39, "lower_mark_eV": -4.8, "upper_mark_eV": -0.7}, "Co 3d": {"electrons_per_atom": 7.1, "centre_eV": -2.85, "lower_mark_eV": -5.5, "upper_mark_eV": -0.3}, "Ru 4d": {"electrons_per_atom": 5.6, "centre_eV": -4.22, "lower_mark_eV": -6.2, "upper_mark_eV": -0.4}, "O 2p": {"electrons_per_atom": 5.0, "centre_eV": -2.92, "lower_mark_eV": -5.6, "upper_mark_eV": -0.9}}, "shares_within_0.3_eV_of_the_valence_band_top_percent": {"O 2p": 45, "Co 3d": 29, "Ru 4d": 20, "La 5d": 2, "Sr 4d": 1, "the rest": 2}, "shares_within_0.3_eV_of_the_conduction_band_bottom_percent": {"Ru 4d": 60, "O 2p": 30, "Co 3d": 3, "La 5d": 2, "Sr 4d": 1, "La 4f": 1, "the rest": 3}, "shares_of_the_highest_filled_state_percent": {"O 2p": 43, "Co 3d": 26, "Ru 4d": 25, "La 5d": 1, "Sr 4d": 1, "La 4f": 1, "the rest": 2}, "shares_of_the_lowest_empty_state_percent": {"Ru 4d": 59, "O 2p": 26, "Co 3d": 7, "La 5d": 2, "Sr 4d": 1, "La 4f": 1, "the rest": 3}}, "structure": {"cell": {"a": 5.584, "b": 5.616, "c": 9.657, "beta": 125.42}, "sites": [["Sr", "2a", 0, 0.2181, 0], ["La", "2a", 0.4858, 0.2894, 0.4994], ["Co", "2a", 0.2447, 0.2471, 0.7489], ["Ru", "2a", 0.746, 0.2483, 0.2501], ["O", "2a", 0.0642, 0.0451, 0.2898], ["O", "2a", 0.4392, 0.464, 0.2153], ["O", "2a", 0.5031, 0.0309, 0.7107], ["O", "2a", 0.5632, 0.2652, 0.0071], ["O", "2a", 0.9073, 0.2392, 0.4927], ["O", "2a", 0.9931, 0.4787, 0.7859]], "relaxed_in": "r²SCAN+U (U = 2.3 eV on Co)", "starting_structure": "a calculated one from the Alexandria database"}, "ground_state": {"method": "r²SCAN+U", "program": "our DFT code", "energy_above_hull_meV_per_atom": 0, "magnetic_order": "antiferromagnetic"}, "notes_on_the_results": {"notes": ["The remaining notes are on the crystal's structure and ground state.", "The electrons with a U may settle in several states, and this is the lowest that a search found in this cell.", "The crystal has moments on Ru, which has no U, and in our tests on such compounds the gap in r²SCAN+U was typically a third of HSE06's.", "The ground state leaves out spin–orbit coupling, which is strong on Ru, and can change or remove the moments, and with them the order and any gap."]}, "run_times": {"this_property": ["Our DFT code, r²SCAN+U single point with density of states, 2 runs (40 atoms, 4×4×4 k-mesh, 448-point k-mesh for the density of states, spin-polarised): 7.3 to 9.1 min each on 16 vCPUs (AMD EPYC).", "Of these, the runs added for the analysis of the shells (methods run: r²SCAN+U) used 1.9 vCPU-hours.", "Of these, the runs added for the analysis of the band edges (methods run: r²SCAN+U) used 2.4 vCPU-hours.", "A calculation may also rest on runs that weren't added for it."]}}